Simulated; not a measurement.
{"material": "amorphous SiO₂/largely crystalline HfO₂ with an oxide layer of 75% Al and 25% Ga", "family": "dipole layers between amorphous silica and largely crystalline hafnia", "design": {"dopant": "Ga", "codopant": "Al", "share": 75}, "added_cations_1e14_per_cm2": {"Al": 5.44, "Ga": 1.81}, "method": "Learned potentials made this structure. NEP89 quenched the two films, and PET-MAD relaxed them, and then, with every mass set to 25 u, melted the middle of the stack at 5000 K, held it at 3200 K for 4.5 ps, cooled it to 1400 K in 9 ps and then to 100 K, and relaxed it. r²SCAN at 500 eV (PAW, Γ point, dipole correction) then relaxed it for up to 12 steps, towards 0.12 eV/Å. Atoms tagged 0 stayed where the potentials put them, and those tagged 2 moved as one body. The undoped stacks' and crystalline oxides' values were calculated beforehand in the DFT code, with the same PAW files. A threshold shift is the vacuum step of a blank, which is the same stack with a layer of HfO₂, less this stack's.", "check_against_measurements": "This method missed its check: for six elements, differences between mean shifts were 0.32 V off, where 0.25 was allowed and predicting no change gives 0.44. That supports a large change's direction, and not its size. The other quantities are unchecked. Measured with Al alone, in other stacks: +40 mV for each 10¹⁴/cm² (Suarez-Segovia et al., IEEE Electron Device Letters), and +0.12 V for 0.56 nm of its oxide (Zheng et al., IEEE Transactions on Electron Devices, 2022). No measured shift was compared for Ga.", "limits": "There is no silicon channel, gate metal or fixed charge, and the layer was put at the interface by hand. The potentials have no explicit long-range electrostatics. PET-MAD's energies favour large dipoles more than r²SCAN's do, so it probably exaggerates differences between layers. The slab's free faces can set its gap. The melt's height is fixed by an assumed volume for each oxide, which the added thickness mostly repeats.", "note": "This is one small glass. Its step scatters from glass to glass by 0.6 to 1.2 V, depending on the layer, so only the mean of many is a prediction. A state's shares are as the DFT code divides it among the atoms, and another division would give other shares.", "zero_of_the_shifts": "The blank only adds HfO₂ to HfO₂, which should shift nothing, yet its vacuum step lies 0.26 ± 0.05 V from that of the stack with no layer, for an unknown cause. So the zero of these shifts is unsure by about that much, and those from the blank were mostly more negative than the measured ones.", "threshold_shift_of_all_cells_V": {"mean": 0.193, "standard_error": 0.076, "cells": 128, "mean_from_the_stack_with_no_layer": 0.458}, "r2SCAN": {"vacuum_step_hafnia_less_silica_eV": -1.615, "slab_gap_eV": 3.812, "highest_filled_state_shares": {"Si": 0.0, "O": 0.93, "Hf": 0.06, "Ga": 0.0, "Al": 0.0}, "lowest_empty_state_shares": {"Si": 0.03, "O": 0.54, "Hf": 0.07, "Ga": 0.23, "Al": 0.14}, "threshold_shift_V": 0.135, "largest_force_left_eV_per_angstrom": 0.034, "dopants": {"Al": {"effective_coordination_number": 3.77, "oxygen_bond_angstrom": 1.748, "share_of_its_oxygens_on_Si": 0.29, "share_of_its_oxygens_on_Hf": 0.59}, "Ga": {"effective_coordination_number": 3.28, "oxygen_bond_angstrom": 1.81, "share_of_its_oxygens_on_Si": 0.38, "share_of_its_oxygens_on_Hf": 0.62}}, "Si_O_Si_bridges": 43, "oxygens_on_one_Si": 10, "O_O_bonds": 0}, "structure_from_the_learned_potentials": {"cell_angstrom": [10.5, 10.5, 29.0], "elements": "Si O Si O O O O O O Si O O Si O O O Si O O O Si O O O Si O O O O O Si O Si Si Si Si Si Si O O O O O Si Si O O O Si O O Si O Si Si O O Si O Si O O O O Si O O O O O Si O O Hf O O O O O O O O Hf Hf O Hf O O Hf O O O O O O O O O Hf Hf Hf Hf Hf Hf Hf O Hf O O O O O Hf Hf Hf Hf O O O Hf O O O Hf O O O Hf O O O O O Hf Hf O O O O Hf O Hf O O O O O Ga O Al Al Al O Al O Al O O Al O O O Ga O", "tags": "00101001100001000111111100000101000011100011011011010110011001000110111021122122111211212121211222121211122111121121221122221122221212211212122111111111111111111111", "positions_angstrom": [[4.132, 8.754, 6.143], [2.688, 8.373, 5.441], [7.537, 9.77, 13.046], [7.721, 10.191, 6.504], [8.212, 0.018, 14.322], [3.812, 10.216, 6.751], [1.936, 1.716, 6.262], [3.975, 3.059, 10.348], [3.272, 8.856, 12.682], [5.612, 3.394, 6.855], [0.353, 2.418, 8.351], [10.269, 0.332, 6.857], [8.254, 7.881, 8.678], [9.218, 3.091, 10.469], [8.756, 3.938, 8.114], [3.432, 5.638, 8.561], [9.342, 2.672, 8.945], [8.836, 3.66, 13.062], [9.268, 5.461, 15.304], [4.818, 0.572, 10.425], [3.392, 7.494, 11.812], [5.843, 5.042, 10.528], [5.325, 1.495, 12.89], [0.586, 4.397, 11.794], [0.407, 1.832, 6.813], [3.043, 1.366, 8.531], [9.001, 9.326, 8.661], [4.945, 4.82, 6.432], [0.233, 7.231, 5.763], [1.283, 6.175, 9.941], [9.237, 6.753, 6.201], [3.311, 7.819, 10.23], [8.638, 3.799, 6.487], [2.546, 6.866, 9.186], [3.883, 5.871, 7.006], [1.753, 7.31, 6.288], [0.852, 5.938, 11.475], [5.958, 1.144, 11.457], [2.407, 1.148, 11.252], [9.83, 2.774, 5.986], [2.514, 5.866, 6.111], [5.71, 3.415, 8.459], [2.356, 2.845, 13.405], [0.784, 1.101, 15.205], [7.04, 8.724, 6.285], [5.564, 4.47, 13.103], [1.421, 0.463, 13.837], [8.46, 1.379, 8.467], [5.501, 3.547, 10.028], [4.464, 7.27, 15.02], [4.424, 7.41, 7.031], [8.471, 7.249, 11.722], [5.634, 8.903, 5.481], [5.895, 5.605, 12.046], [9.898, 3.287, 11.916], [9.16, 6.843, 7.824], [8.917, 5.226, 5.773], [3.502, 1.507, 10.102], [8.003, 7.397, 10.179], [3.354, 1.25, 6.962], [6.888, 8.104, 7.807], [8.57, 8.633, 12.528], [7.098, 3.296, 6.19], [4.581, 2.198, 6.451], [8.854, 0.055, 7.617], [0.144, 1.895, 12.203], [7.221, 0.175, 11.737], [1.863, 7.658, 7.908], [7.32, 6.323, 12.431], [4.781, 6.776, 12.162], [1.671, 1.61, 12.628], [8.114, 7.74, 5.538], [9.157, 1.524, 23.504], [1.685, 1.755, 18.089], [8.074, 5.026, 19.904], [6.348, 1.521, 23.555], [9.158, 5.026, 23.502], [7.949, 8.576, 19.849], [1.418, 3.272, 21.743], [3.913, 8.522, 23.506], [5.211, 1.218, 19.617], [0.077, 5.098, 19.526], [6.87, 8.557, 18.039], [10.452, 10.271, 23.131], [8.353, 3.829, 17.546], [4.451, 2.989, 19.494], [3.908, 1.529, 23.5], [5.291, 4.866, 19.744], [7.785, 1.523, 22.032], [2.704, 1.558, 19.877], [3.949, 6.772, 21.546], [3.052, 3.305, 18.042], [9.164, 8.524, 23.505], [4.442, 2.886, 15.182], [3.244, 6.441, 17.686], [3.905, 5.026, 23.506], [6.347, 5.022, 23.556], [3.943, 3.279, 21.546], [8.797, 3.61, 15.047], [5.202, 6.773, 23.131], [6.775, 5.049, 18.339], [2.537, 5.024, 22.03], [9.381, 3.325, 19.199], [9.583, 6.841, 19.462], [4.117, 6.636, 19.499], [6.668, 3.273, 21.742], [10.455, 6.773, 23.127], [2.602, 4.849, 15.784], [0.476, 3.396, 17.773], [8.116, 1.636, 19.893], [6.881, 2.993, 15.086], [9.194, 3.272, 21.548], [1.692, 4.997, 18.115], [0.997, 8.823, 17.25], [7.785, 5.023, 22.031], [3.873, 10.261, 19.398], [9.197, 10.271, 21.547], [1.098, 5.023, 23.553], [8.344, 6.704, 17.841], [9.112, 10.456, 19.445], [1.098, 1.522, 23.559], [6.354, 8.524, 23.557], [6.671, 10.272, 21.739], [5.197, 3.273, 23.129], [5.881, 6.911, 18.558], [8.236, 10.129, 17.61], [6.673, 6.774, 21.745], [5.205, 10.271, 23.13], [1.421, 10.273, 21.743], [3.948, 10.27, 21.548], [10.44, 8.718, 19.074], [9.198, 6.774, 21.545], [5.862, 3.179, 17.965], [2.54, 8.524, 22.032], [2.534, 1.523, 22.032], [2.302, 10.28, 17.986], [2.678, 5.186, 19.885], [1.424, 6.775, 21.737], [2.129, 6.554, 12.312], [10.448, 3.272, 23.132], [2.177, 8.436, 15.774], [7.79, 8.523, 22.033], [1.104, 8.521, 23.554], [3.094, 8.406, 19.919], [7.12, 8.299, 16.013], [5.572, 5.216, 16.418], [2.017, 1.876, 15.98], [8.738, 9.734, 15.851], [0.486, 6.662, 17.551], [5.654, 3.446, 16.294], [3.96, 5.937, 16.155], [5.581, 2.902, 13.802], [9.848, 8.289, 16.005], [9.514, 6.65, 16.473], [10.154, 2.221, 15.047], [2.743, 3.254, 15.049], [6.506, 2.523, 10.786], [0.185, 0.057, 16.303], [6.055, 7.912, 14.75], [5.167, 9.431, 18.152], [10.491, 1.368, 19.123], [9.964, 6.678, 11.808], [3.11, 8.44, 14.36], [6.165, 9.012, 13.485]]}, "structure_after_r2SCAN": {"cell_angstrom": [10.5, 10.5, 29.0], "elements": "Si O Si O O O O O O Si O O Si O O O Si O O O Si O O O Si O O O O O Si O Si Si Si Si Si Si O O O O O Si Si O O O Si O O Si O Si Si O O Si O Si O O O O Si O O O O O Si O O Hf O O O O O O O O Hf Hf O Hf O O Hf O O O O O O O O O Hf Hf Hf Hf Hf Hf Hf O Hf O O O O O Hf Hf Hf Hf O O O Hf O O O Hf O O O Hf O O O O O Hf Hf O O O O Hf O Hf O O O O O Ga O Al Al Al O Al O Al O O Al O O O Ga O", "tags": "00101001100001000111111100000101000011100011011011010110011001000110111021122122111211212121211222121211122111121121221122221122221212211212122111111111111111111111", "positions_angstrom": [[4.132, 8.754, 6.143], [2.688, 8.373, 5.441], [7.609, 9.727, 13.028], [7.721, 10.191, 6.504], [8.297, -0.03, 14.303], [3.812, 10.216, 6.751], [1.936, 1.716, 6.262], [4.021, 3.014, 10.373], [3.32, 8.799, 12.711], [5.612, 3.394, 6.855], [0.353, 2.418, 8.351], [10.269, 0.332, 6.857], [8.254, 7.881, 8.678], [9.258, 3.07, 10.477], [8.756, 3.938, 8.114], [3.432, 5.638, 8.561], [9.342, 2.672, 8.945], [8.93, 3.627, 13.067], [9.377, 5.412, 15.331], [4.873, 0.538, 10.403], [3.402, 7.447, 11.821], [5.879, 4.998, 10.545], [5.426, 1.453, 12.877], [0.679, 4.334, 11.773], [0.407, 1.832, 6.813], [3.043, 1.366, 8.531], [9.001, 9.326, 8.661], [4.945, 4.82, 6.432], [0.233, 7.231, 5.763], [1.287, 6.171, 9.939], [9.237, 6.753, 6.201], [3.326, 7.795, 10.243], [8.638, 3.799, 6.487], [2.546, 6.866, 9.186], [3.883, 5.871, 7.006], [1.753, 7.31, 6.288], [0.871, 5.891, 11.468], [6.027, 1.098, 11.431], [2.463, 1.083, 11.247], [9.83, 2.774, 5.986], [2.514, 5.866, 6.111], [5.71, 3.415, 8.459], [2.437, 2.769, 13.408], [0.872, 1.061, 15.206], [7.04, 8.724, 6.285], [5.624, 4.408, 13.122], [1.481, 0.406, 13.837], [8.46, 1.379, 8.467], [5.539, 3.508, 10.031], [4.542, 7.223, 15.038], [4.424, 7.41, 7.031], [8.486, 7.198, 11.713], [5.634, 8.903, 5.481], [5.914, 5.553, 12.062], [9.976, 3.243, 11.908], [9.16, 6.843, 7.824], [8.917, 5.226, 5.773], [3.546, 1.468, 10.096], [8.009, 7.386, 10.178], [3.354, 1.25, 6.962], [6.888, 8.104, 7.807], [8.633, 8.576, 12.523], [7.098, 3.296, 6.19], [4.581, 2.198, 6.451], [8.854, 0.055, 7.617], [0.21, 1.846, 12.197], [7.286, 0.119, 11.709], [1.863, 7.658, 7.908], [7.323, 6.3, 12.436], [4.768, 6.691, 12.178], [1.736, 1.548, 12.626], [8.114, 7.74, 5.538], [9.25, 1.497, 23.521], [1.767, 1.713, 18.087], [8.166, 5.004, 19.918], [6.441, 1.495, 23.571], [9.251, 4.999, 23.518], [8.023, 8.548, 19.858], [1.511, 3.246, 21.759], [4.006, 8.496, 23.522], [5.273, 1.211, 19.673], [0.171, 5.063, 19.544], [6.962, 8.519, 18.039], [10.545, 10.244, 23.148], [8.437, 3.791, 17.573], [4.52, 2.976, 19.509], [4.001, 1.502, 23.517], [5.384, 4.848, 19.766], [7.878, 1.497, 22.048], [2.771, 1.534, 19.885], [4.042, 6.745, 21.562], [3.126, 3.27, 18.042], [9.257, 8.498, 23.522], [4.546, 2.803, 15.198], [3.342, 6.37, 17.693], [3.998, 5.0, 23.522], [6.44, 4.995, 23.572], [4.036, 3.253, 21.562], [8.893, 3.573, 15.044], [5.295, 6.746, 23.148], [6.856, 5.015, 18.355], [2.63, 4.997, 22.046], [9.466, 3.282, 19.208], [9.667, 6.795, 19.477], [4.206, 6.604, 19.509], [6.761, 3.246, 21.758], [10.548, 6.746, 23.143], [2.707, 4.792, 15.753], [0.56, 3.359, 17.791], [8.21, 1.607, 19.912], [6.983, 2.949, 15.093], [9.287, 3.245, 21.564], [1.775, 4.958, 18.136], [1.074, 8.793, 17.276], [7.878, 4.997, 22.048], [3.955, 10.236, 19.413], [9.29, 10.245, 21.564], [1.191, 4.997, 23.569], [8.432, 6.663, 17.847], [9.189, 10.42, 19.454], [1.191, 1.495, 23.575], [6.447, 8.498, 23.573], [6.764, 10.245, 21.756], [5.29, 3.247, 23.146], [5.959, 6.881, 18.549], [8.329, 10.097, 17.614], [6.766, 6.748, 21.761], [5.298, 10.245, 23.146], [1.514, 10.247, 21.76], [4.041, 10.243, 21.565], [10.523, 8.687, 19.102], [9.291, 6.748, 21.562], [5.942, 3.138, 17.991], [2.633, 8.498, 22.048], [2.627, 1.497, 22.048], [2.4, 10.246, 17.984], [2.773, 5.149, 19.903], [1.517, 6.748, 21.754], [2.12, 6.537, 12.32], [10.541, 3.245, 23.148], [2.23, 8.345, 15.802], [7.882, 8.497, 22.049], [1.198, 8.495, 23.571], [3.186, 8.374, 19.929], [7.181, 8.265, 16.01], [5.658, 5.149, 16.424], [2.108, 1.829, 15.977], [8.809, 9.699, 15.848], [0.573, 6.631, 17.571], [5.757, 3.374, 16.312], [4.052, 5.868, 16.159], [5.682, 2.84, 13.816], [9.917, 8.26, 16.038], [9.608, 6.614, 16.487], [10.25, 2.189, 15.059], [2.85, 3.191, 15.044], [6.564, 2.476, 10.749], [0.28, 0.023, 16.313], [6.115, 7.893, 14.75], [5.285, 9.423, 18.201], [10.57, 1.317, 19.114], [9.95, 6.561, 11.793], [3.144, 8.342, 14.376], [6.234, 8.982, 13.482]]}, "run_times": ["melt and quench of 2 cells with the learned potential PET-MAD, 64 runs (164 atoms): 2,020 to 6,448 s each on 4 vCPUs (AMD EPYC, Intel Xeon).", "r²SCAN relaxation, 128 runs (164 atoms): 102 to 666 s each on 16 vCPUs (AMD EPYC, Intel Xeon).", "HSE06 single point, 4 runs (164 atoms): 408 to 1,128 s each on 16 vCPUs (AMD EPYC, Intel Xeon)."]}